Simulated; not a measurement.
{"series": "Core levels after adsorption of CHx on bare Ru(0001)", "what_changes": "the number of H", "about": "These values are gathered from the members' own records, and the series may have further members that aren't given here. A pair of members is compared in the methods that have both. The methods disagree on it if two put it in opposite orders, each by more than any stated margin, and it's otherwise too close to tell if one is within that margin. Signs are counted likewise. A percentage is null where the mean size is within the margin. Agreement between methods doesn't show that they're right.", "quantities": [{"quantity": "C 1s binding energy from the Fermi level, in eV", "methods_and_checks": ["Plane-wave PAW DFT in VASP 6.6.1, as the difference of total energies with and without a core hole, corrected on a surface for the hole's periodic images. Each functional takes the same structure, which r²SCAN+rVV10 in our DFT code relaxed, mostly from a learned potential's proposal. Each element's binding energies are tied to one measured line, so the functionals' agreement on their size shows little, and it's their changes between members that test them. The runs have a frozen core, and on our test molecules r²SCAN's 2p shifts of Al, Si, P and S were on average 6 to 7% larger than all-electron PySCF's, by up to 0.6 eV, and some metals' were off by as large a share or more. A small shift whose initial- and final-state parts nearly cancel can be off by a larger one. A member with unlike atoms of an element gives the sort that its note names. Unless the quantity names an element, that atom can be of another element from one member to the next, as the one that binds comes first. Outside metals each face has its own zero, its vacuum level, so a change of binding energy between faces includes that of their potentials, and spectra wouldn't show it as it stands. Members can differ in their site and coverage, and their own records have the known errors."], "members": [{"member": "CH2", "note": "1s of C in CH2, bonded to 2 H, and to 3 Ru of the surface", "r²SCAN": 283.5, "RPBE": 283.6, "PBEsol": 283.71}, {"member": "CH3", "note": "1s of C in CH3, bonded to 3 H, and to 3 Ru of the surface", "r²SCAN": 284.09, "RPBE": 284.18, "PBEsol": 284.22}], "agreement": {"margin": 0.1, "all methods": {"on_each_member's_sign": {"agree": 2, "disagree": 0}, "on_each_pair's_order": {"agree": 1, "disagree": 0}}, "RPBE against r²SCAN": {"on_each_member's_sign": {"agree": 2, "disagree": 0}, "on_each_pair's_order": {"agree": 1, "disagree": 0}, "mean_difference": 0.095, "mean_absolute_difference_as_percent_of_the_mean_size": 0.0, "mean_absolute_difference_in_changes_between_members_as_percent_of_their_mean_size": 1.7}, "PBEsol against r²SCAN": {"on_each_member's_sign": {"agree": 2, "disagree": 0}, "on_each_pair's_order": {"agree": 1, "disagree": 0}, "mean_difference": 0.17, "mean_absolute_difference_as_percent_of_the_mean_size": 0.1, "mean_absolute_difference_in_changes_between_members_as_percent_of_their_mean_size": 13.6}}}, {"quantity": "shift from the substrate's own line, of a surface atom that the species has changed, in eV", "methods_and_checks": ["Plane-wave PAW DFT in VASP 6.6.1, as the difference of total energies with and without a core hole, corrected on a surface for the hole's periodic images. Each functional takes the same structure, which r²SCAN+rVV10 in our DFT code relaxed, mostly from a learned potential's proposal. Each element's binding energies are tied to one measured line, so the functionals' agreement on their size shows little, and it's their changes between members that test them. The runs have a frozen core, and on our test molecules r²SCAN's 2p shifts of Al, Si, P and S were on average 6 to 7% larger than all-electron PySCF's, by up to 0.6 eV, and some metals' were off by as large a share or more. A small shift whose initial- and final-state parts nearly cancel can be off by a larger one. A member with unlike atoms of an element gives the sort that its note names. Unless the quantity names an element, that atom can be of another element from one member to the next, as the one that binds comes first. Outside metals each face has its own zero, its vacuum level, so a change of binding energy between faces includes that of their potentials, and spectra wouldn't show it as it stands. Members can differ in their site and coverage, and their own records have the known errors."], "members": [{"member": "CH2", "note": "3d5/2 of surface Ru bonded to 9 Ru, and to C of the species", "r²SCAN": -0.24, "RPBE": -0.24, "PBEsol": -0.23}, {"member": "CH3", "note": "3d5/2 of surface Ru bonded to 9 Ru, and to C of the species", "r²SCAN": -0.22, "RPBE": -0.21, "PBEsol": -0.19}], "agreement": {"margin": 0.1, "all methods": {"on_each_member's_sign": {"agree": 2, "disagree": 0}, "on_each_pair's_order": {"agree": 0, "disagree": 0, "too_close_to_tell": 1}}, "RPBE against r²SCAN": {"on_each_member's_sign": {"agree": 2, "disagree": 0}, "on_each_pair's_order": {"agree": 0, "disagree": 0, "too_close_to_tell": 1}, "mean_difference": 0.005, "mean_absolute_difference_as_percent_of_the_mean_size": 2.2, "mean_absolute_difference_in_changes_between_members_as_percent_of_their_mean_size": null}, "PBEsol against r²SCAN": {"on_each_member's_sign": {"agree": 2, "disagree": 0}, "on_each_pair's_order": {"agree": 0, "disagree": 0, "too_close_to_tell": 1}, "mean_difference": 0.02, "mean_absolute_difference_as_percent_of_the_mean_size": 8.7, "mean_absolute_difference_in_changes_between_members_as_percent_of_their_mean_size": null}}}]}